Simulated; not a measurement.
{"formula": "ScOCl", "space_group": "Pmmn", "property": "point defect", "of": {"defect": "Sc vacancy"}, "method": {"name": "r²SCAN+rVV10 supercell at one k-point, searched from several starting structures in PBEsol, corrected for its size, and set against HSE06's band edges", "program": "VASP 6.6.1, with our DFT code for the band edges and the permittivity, and pydefect 0.10.1 for the correction"}, "notes": ["Charges from +3 to −3 were calculated, in a supercell of 48 atoms whose images lie 10.5 Å apart. There, at one mean-value k-point, away from Γ, VASP relaxed 50 defect structures with PBEsol, and then, with r²SCAN+rVV10, the best at each charge that the defect held. A relaxation stops, often at its first step in the second functional, once it is predicted to gain under 4 meV more in the first or 8 meV in the second, and that gain is counted. One that runs out of steps may have up to 50 meV left. The size correction (after Kumagai and Oba) uses a static permittivity of 4.5 to 12.5 by axis.", "The remaining notes are on the crystal's structure and ground state.", "The gap in r²SCAN+rVV10 is typically 20 to 30% too narrow, by our tests."], "caution": "Some of these results are doubtful; see the notes after them.", "values": {"stable_charges": null, "transition_levels": null, "formation_energy_with_fermi_level_at_valence_band_top_eV": null, "formation_energy_with_fermi_level_in_mid_gap_eV": null}, "structure": {"origin_choice": 2, "cell": {"a": 3.46, "b": 3.941, "c": 8.097}, "sites": [["Sc", "2a", 0.25, 0.25, 0.1162], ["O", "2b", 0.25, 0.75, 0.0384], ["Cl", "2b", 0.25, 0.75, 0.6606]], "relaxed_in": "r²SCAN+rVV10", "starting_structure": "a calculated one from the Materials Cloud three-dimensional crystals database, as copied in the data set Massive Atomic Diversity"}, "ground_state": {"method": "r²SCAN+rVV10", "program": "our DFT code", "energy_above_hull_meV_per_atom": 18, "magnetic_order": "none"}, "notes_on_the_results": {"notes": ["The band edges are HSE06's, by our DFT code, 6.0 eV apart. Aligned by the mean electrostatic potential, HSE06's valence-band top lies 0.55 eV below r²SCAN+rVV10's, and its conduction-band bottom 0.63 eV above r²SCAN+rVV10's, whose gap is 4.81 eV with the supercell's settings. Unless it is said below, a deep level stays put while those edges move, so its depth changes by that edge's shift.", "The defect's levels aren't settled, since at a charge of +3 the whole cell rearranged. Started from the same rearrangement, the perfect supercell gains nothing that matters in PBEsol, so the rearrangement is the defect's own, and reaches too far for this cell.", "The study goes on without counting those runs of the defect, so none of the numbers below is settled. As the Fermi level rises through the gap, the defect's charge goes from +3 to +1, then 0, then −2, then −3. (+3/+1) lies 0.35 eV above the valence-band top and 5.65 eV below the conduction-band bottom. It takes more than one electron at once, but there the charge +2 lies 0.08 eV higher, so near that a negative U isn't shown. (+1/0) lies 1.23 eV above the valence-band top and 4.77 eV below the conduction-band bottom. (0/−2) isn't settled: it comes out 1.63 eV above the valence-band top and 4.37 eV below the conduction-band bottom, but would move towards the trapped hole's level by as much as that one is too deep, divided by its change of charge. The crossing (0/−3) doesn't depend on that, and lies 2.05 eV above the valence-band top. (−2/−3) lies 2.90 eV above the valence-band top and 3.10 eV below the conduction-band bottom: its hole traps itself on a pair of Cl that were 3.59 Å apart. That comes from the closed shell's own orbital, counted from the band edge, which avoids the self-interaction that spreads such a carrier. This level moves with that edge, so HSE06's shift is no part of its depth.", "At a charge of −3, its 4 nearest O (at first 2.07 to 2.14 Å away) move by 0.1 to 0.4 Å outwards, and its 2 nearest Cl (at first 2.50 Å away) move about 0.05 Å outwards. At a charge of 0, with one unpaired electron and 79% of the atoms' spin on two Cl, one Cl atom nearby moves 2.1 Å towards the site, and then has 1 O at 1.67 Å. At a charge of +1, one Cl atom nearby moves 2.3 Å, into the empty site, and then has 2 O at 1.64 to 1.95 Å and 1 Cl at 2.30 Å. At a charge of +3, one Cl atom nearby moves 2.9 Å, into the empty site, and then has 3 O at 1.53 to 1.68 Å. At a charge of −2 the defect has the trapped hole. It is shared by two Cl, which close from 3.59 to 2.95 Å and hold 50% and 40% of its orbital.", "Formation energy, not settled: 3.23 eV with the Fermi level in mid-gap (4.14 eV at the valence-band top and −5.76 eV at the conduction-band bottom), under the conditions of growth that favour the defect most, with a chemical potential, counted from the element at 0 K, of −6.77 eV for Sc, in equilibrium with Cl₂ gas at 1000 K and 1 bar and solid Sc₂O₃ from the Materials Project. Under the conditions that favour it least, it costs 6.73 eV more. Where the energy is below zero, the defect would form until it had moved the Fermi level.", "At a charge of −2 the defect can capture an electron from the conduction-band bottom, which frees 3.10 eV. Its luminescence isn't settled, since its levels aren't, so these numbers are only for information. The atoms then move, by 3.2 amu^½ Å in mass-weighted distance, and give 1.01 eV to phonons, so the emission peaks at 2.09 eV. Of that relaxation, 0.31 eV is the correction for the cell's size, mostly for the ions' polarisation beyond it. The motion and its forces are only those within the cell. By the forces that set off that motion, the phonons' mean energy is 38 meV, and so the Huang–Rhys factor is 27. That makes the band 0.46 eV wide at half its height in the cold, and 0.58 eV at 300 K. The two states' parabolas cross 1.1 eV up, which is the classical barrier to capture without light. Any error in HSE06's gap passes into these energies.", "At a charge of +3 and +1 at least one starting structure didn't settle, or rearranged the whole cell, and is left out. At a charge of −1 or above, the vacancy's holes can bond the anions around it in many ways. So further starting structures brought those anions together, or moved one towards the empty site. The most promising new structures, if any, were also relaxed in r²SCAN+rVV10, and count where it finds them clearly lower. A still lower one isn't ruled out.", "These further numbers aren't settled. Another state at a charge of +3 isn't counted, since the whole cell rearranged. If it is counted, then by r²SCAN+rVV10's own states, at +3, +2, +1, 0, −1, −2 and −3, without the trapped one, (+3/+1) lies 0.39 eV above the valence-band top.", "At a charge of +1 and +3 it has in effect become Cl on Sc's site beside a vacancy of Cl. No barrier to that change was calculated, so a plain vacancy may persist, with other levels. Only the nearest neighbours are listed, so longer bonds may be left out.", "The remaining notes are on the crystal's structure and ground state.", "The crystal lies 18 meV per atom above another structure of this formula, one built by analogy with a form of YOCl, in space group R-3m."], "on_the_method": {"known_error": "This sort of defect wasn't checked systematically, but donors' levels deeper than 0.1 eV were 0.4 eV from measured ones on average, and anion vacancies' 0.6 eV; formation energies were 0.5 eV off for Schottky and Frenkel pairs, nearly all in halides, and a like calculation of neutral oxygen vacancies was 0.8 eV off."}}, "run_times": {"this_property": ["Our DFT code, r²SCAN single point, 2 runs (6 atoms): 5 s (80 k-points) and 8 s (336 k-points) on 4 vCPUs (AMD EPYC).", "Our DFT code, r²SCAN single point with band energies, 2 runs (6 atoms, 80 k-points): 5 s (bands at 4 k-points) and 9 s (bands at 127 k-points) on 4 vCPUs (AMD EPYC).", "Our DFT code, HSE06 single point with band energies (6 atoms, 64 k-points, bands at 3 k-points): 24 s on 16 vCPUs (Intel Xeon).", "Our DFT code, r²SCAN single point with band energies (6 atoms, 216 k-points, bands at 4 k-points): 6 s on 4 vCPUs (Intel Xeon).", "Our DFT code, r²SCAN DFPT Γ-point phonons, permittivity and Born charges with their ground state (6 atoms, 80 k-points, further k-points of its own for the field's response): 29 s on 4 vCPUs (Intel Xeon).", "pydefect, finite-size charge corrections, 65 runs: 1 to 3 s each on 4 vCPUs (AMD EPYC), summing to 2.5 min.", "Its runs, timed or not, include those on the perfect crystal, and any on an element, but not those behind its hull of competing phases."]}}